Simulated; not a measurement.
{"formula": "Ba7MnFe6F34", "space_group": "C2/m", "property": "Bader charges", "method": {"name": "r²SCAN+U (U = 1.7 eV on Mn and 2.5 eV on Fe), with Bader's analysis of the density", "program": "our DFT code", "known_error": "In our tests on over 100 crystals, our DFT code's and VASP's mean charges of an element differed by 0.01 e in the median, and by about 0.3 e at most, in perchlorates, where our DFT code's match a calculation with all the electrons."}, "notes": ["Sites are numbered by element in the order of the structure's list, and are given only where an element's atoms differ by 0.05 e or more.", "A Bader charge is not an oxidation state: in a salt it's usually smaller, and in an alloy it also counts how the atoms share the space.", "Our own script averages the atoms' charges, and gives any maximum of the density on a bond between two like atoms of a non-metal or metalloid to those atoms.", "The remaining notes are on the crystal's structure and ground state.", "In our tests on five chlorides and bromides, the gap in r²SCAN with a U was up to 1.5 eV too narrow. We have tested no fluoride, whose gap may be several eV too narrow.", "r²SCAN+U can choose the wrong magnetic order, or give one to a crystal that really has none."], "caution": "The crystal's structure or ground state is in some doubt; see the notes after the results.", "structure": {"cell": {"a": 17.111, "b": 11.378, "c": 7.706, "beta": 102.04}, "sites": [["Ba", "2a", 0, 0, 0], ["Ba", "4i", 0.2636, 0, 0.131], ["Ba", "8j", 0.1415, 0.2991, 0.2956], ["Mn", "2d", 0, 0.5, 0.5], ["Fe", "4i", 0.1744, 0, 0.541], ["Fe", "8j", 0.1098, 0.2424, 0.7987], ["F", "4i", 0.1135, 0, 0.3019], ["F", "4i", 0.2521, 0, 0.7634], ["F", "4i", 0.4317, 0, 0.6865], ["F", "8j", 0.0005, 0.2056, 0.7969], ["F", "8j", 0.0846, 0.362, 0.611], ["F", "8j", 0.1086, 0.1233, 0.6105], ["F", "8j", 0.1201, 0.3689, 0.9659], ["F", "8j", 0.1338, 0.1303, 0.9956], ["F", "8j", 0.2215, 0.2603, 0.8042], ["F", "8j", 0.2392, 0.1181, 0.4558]], "relaxed_in": "r²SCAN+U (U = 1.7 eV on Mn and 2.5 eV on Fe)", "starting_structure": "a calculated one from the Materials Project"}, "values": {"mean_charges_e": {"Ba": 1.76, "Mn": 1.67, "Fe": 2.13, "F": -0.79}, "charges_of_unlike_sites_e": {"F1": -0.78, "F2": -0.79, "F3": -0.82, "F4": -0.78, "F5": -0.8, "F6": -0.76, "F7": -0.77, "F8": -0.8, "F9": -0.78, "F10": -0.8}, "mean_basin_volumes_Å3": {"Ba": 23.6, "Mn": 10.4, "Fe": 7.2, "F": 14.8}}, "ground_state": {"method": "r²SCAN+U", "program": "our DFT code", "energy_above_hull_meV_per_atom": 0, "magnetic_order": "ferrimagnetic", "kind_of_order_is_decided_in_this_method": false}, "notes_on_the_results": {"notes": ["The remaining notes are on the crystal's structure and ground state.", "The magnetic order is undecided, since the lowest states are too close to rank with confidence."]}, "run_times": {"this_property": ["Our DFT code, r²SCAN+U single point with Bader charges (48 atoms, 60 k-points, spin-polarised): 2.2 min on 16 vCPUs (AMD EPYC)."]}}